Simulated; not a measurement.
{"formula": "Cs3HoEr2S6", "space_group": "C2/m", "property": "Bader charges", "method": {"name": "r²SCAN+rVV10, with Bader's analysis of the density", "program": "our DFT code", "known_error": "In our tests on ten compounds of lanthanides with 4f in the core, our DFT code's charge on the lanthanide was 0.03 to 0.08 e higher than VASP's, and no other element's differed by more."}, "notes": ["A Bader charge is not an oxidation state: in a salt it's usually smaller, and in an alloy it also counts how the atoms share the space.", "Our own script averages the atoms' charges, and gives any maximum of the density on a bond between two like atoms of a non-metal or metalloid to those atoms.", "The remaining notes are on the crystal's structure and ground state.", "Ho and Er are calculated as trivalent, with their 4f electrons held in the core, so those moments and levels are left out. Their PAW files are pslibrary's, regenerated with an added f projector that was set by agreement with VASP.", "The gap in r²SCAN+rVV10 is usually too narrow, but the 4f levels that are left out, above all Pr's and Tb's, can really lie inside a wide gap, and make the real one narrower still."], "structure": {"cell": {"a": 6.964, "b": 12.062, "c": 8.34, "beta": 106.16}, "sites": [["Cs", "2a", 0, 0, 0], ["Cs", "4g", 0, 0.3335, 0], ["Ho", "2d", 0, 0.5, 0.5], ["Er", "4h", 0, 0.1667, 0.5], ["S", "4i", 0.226, 0, 0.6815], ["S", "8j", 0.2277, 0.3328, 0.6816]], "relaxed_in": "r²SCAN+rVV10", "starting_structure": "a calculated one from the Alexandria database"}, "values": {"mean_charges_e": {"Cs": 0.78, "Ho": 1.98, "Er": 1.98, "S": -1.38}, "mean_basin_volumes_Å3": {"Cs": 34.4, "Ho": 15.4, "Er": 15.0, "S": 31.3}}, "ground_state": {"method": "r²SCAN+rVV10", "program": "our DFT code", "energy_above_hull_meV_per_atom": 3, "magnetic_order_without_4f_moments": "none"}, "run_times": {"this_property": ["Our DFT code, r²SCAN+rVV10 single point with Bader charges (12 atoms, 108 k-points): 12 s on 16 vCPUs (Intel Xeon)."]}}